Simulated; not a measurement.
{"formula": "BaGd2S4", "space_group": "Pnma", "property": "electronic permittivity and Born charges", "method": {"name": "HSE06 perturbation theory, with the ions held, on the structure from r²SCAN+rVV10, in its magnetic order", "program": "dft", "known_error": "In our tests of HSE06 on 15 magnetic insulators, beside four in which it gave no value or didn't finish, the electronic permittivity was typically 6% from the measured one, and no crystal's mean error was much over 10%, except in two compounds of Eu, whose values were 20 and 51% too high."}, "notes": ["The indices and the reflectance, at normal incidence, hold well below the gap and above the vibrations, and the polarisability is by Clausius and Mossotti's relation. A single permittivity is a mean over directions, and the single index and the reflectance follow from the mean electronic permittivity. The principal indices are listed lowest first, and the birefringence is their spread.", "Tensors have x along a and y in the plane of a and b, and a Born tensor is that of the atom at its site's listed position, with a row for each direction of the field. An element's sites are numbered in the structure's order.", "The structure's stability wasn't tested in HSE06.", "The remaining notes are on the crystal's structure and ground state.", "The gap in r²SCAN+rVV10 is typically 20 to 30% too narrow, by our tests.", "r²SCAN+rVV10 can choose the wrong magnetic order, or give one to a crystal that really has none."], "caution": "Some of these results are doubtful; see the notes after them.", "values": {"electronic_permittivity": 5.41, "refractive_index": 2.33, "principal_refractive_indices": [2.288, 2.334, 2.353], "birefringence": 0.065, "reflectance_below_the_gap": 0.159, "electronic_polarisability_Å3_per_formula_unit": 25.9, "electronic_permittivity_tensor": [[5.24, 0, 0], [0, 5.54, 0], [0, 0, 5.45]], "born_charges_e": [{"site": "Ba", "mean": 2.72, "tensor": [[2.95, 0, 0.04], [0, 2.47, 0], [0.11, 0, 2.73]]}, {"site": "Gd1", "mean": 3.91, "tensor": [[3.37, 0, -0.25], [0, 4.19, 0], [-0.13, 0, 4.18]]}, {"site": "Gd2", "mean": 3.8, "tensor": [[3.45, 0, -0.39], [0, 4.33, 0], [-0.26, 0, 3.61]]}, {"site": "S1", "mean": -2.57, "tensor": [[-2.39, 0, -0.08], [0, -2.81, 0], [0.07, 0, -2.5]]}, {"site": "S2", "mean": -2.64, "tensor": [[-3.02, 0, -0.12], [0, -2.82, 0], [-0.1, 0, -2.07]]}, {"site": "S3", "mean": -2.58, "tensor": [[-2.3, 0, 0.06], [0, -2.79, 0], [0.02, 0, -2.66]]}, {"site": "S4", "mean": -2.64, "tensor": [[-2.07, 0, 0.44], [0, -2.56, 0], [0.56, 0, -3.29]]}]}, "structure": {"cell": {"a": 12.236, "b": 4.077, "c": 14.593}, "sites": [["Ba", "4c", 0.2442, 0.25, 0.1605], ["Gd", "4c", 0.0717, 0.25, 0.3919], ["Gd", "4c", 0.0777, 0.25, 0.8972], ["S", "4c", 0.0798, 0.25, 0.5786], ["S", "4c", 0.2908, 0.25, 0.8318], ["S", "4c", 0.3725, 0.25, 0.5224], ["S", "4c", 0.4804, 0.25, 0.2827]], "relaxed_in": "r²SCAN+rVV10", "starting_structure": "a calculated one from the Materials Project"}, "ground_state": {"method": "r²SCAN+rVV10", "program": "dft", "energy_above_hull_meV_per_atom": 0, "magnetic_order": "antiferromagnetic", "kind_of_order_is_decided_in_this_method": false}, "notes_on_the_results": {"notes": ["Those differ slightly, which adds to the error of any difference between the runs, and can by itself fail a check.", "The field's k-mesh was a little too coarse. So HSE06's response is corrected by half of the change that PBEsol shows from that mesh to a converged one, since HSE06's electronic permittivity changed by about that share in our tests. Uncorrected, the mean electronic permittivity is 5.27.", "The remaining notes are on the crystal's structure and ground state.", "The magnetic order is undecided, since the lowest states are too close to rank with confidence.", "The gap depends on the order: in r²SCAN+rVV10 and on the same k-points, another state, with a net moment of 3.5 μB per formula unit, has a gap that is 0.06 eV narrower."]}, "run_times": {"this_property": ["HSE06 single point (28 atoms, 6 k-points, spin-polarised): 2.8 min on 16 vCPUs (Intel Xeon).", "HSE06 DFPT permittivity and Born charges with their ground state (28 atoms, 6 k-points, spin-polarised): 38 min on 32 vCPUs (Intel Xeon).", "PBEsol single point (28 atoms, 12 k-points, spin-polarised): 39 s on 4 vCPUs (AMD EPYC).", "PBEsol single point (28 atoms, 81 k-points, spin-polarised): 44 s on 16 vCPUs (Intel Xeon).", "PBEsol single point with band energies, 2 runs (28 atoms, 81 k-points, spin-polarised): 74 s (bands at 4 k-points) and 83 s (bands at 45 k-points) on 16 vCPUs (Intel Xeon).", "PBEsol DFPT permittivity and Born charges with their ground state (28 atoms, 6 k-points, spin-polarised): 7.7 min on 16 vCPUs (Intel Xeon).", "PBEsol DFPT permittivity and Born charges with their ground state (28 atoms, 24 k-points, further k-points of its own for the field's response, spin-polarised): 6.4 min on 16 vCPUs (Intel Xeon).", "Together these used 26 vCPU-hours."]}}